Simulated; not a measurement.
{"formula": "Ta5Mo4Mn", "space_group": "P4/mmm", "property": "electric field gradients and quadrupole couplings", "method": {"name": "r²SCAN", "program": "dft", "known_error": "In our tests on 74 crystals, 83 quadrupole couplings of various elements lay typically 10% from the measured ones, and within 25% four times in five, though small ones can be far off."}, "notes": ["The gradients are for atoms at rest. Vzz is the tensor's principal value of largest size. A coupling is the size of eQVzz/h, for the isotope's tabulated quadrupole moment Q (Stone, IAEA, INDC(NDS)-0833, 2021). A site's number counts its element's sites in the structure's order.", "Spin–orbit coupling is left out, which can move the gradients at and beside Ta. In our tests it moved some heavy elements' by next to nothing, and Bi's in Bi₂Se₃ by over half."], "caution": "Some of these results are doubtful; see the notes after them.", "values": {"sites": {"Ta1": {"Vzz_1e21_V_per_m2": 1.5, "asymmetry": 0.0, "isotope": "181Ta", "quadrupole_coupling_size_MHz": 115, "highest_NQR_line_MHz": 24.6}, "Ta2": {"Vzz_1e21_V_per_m2": 1.21, "asymmetry": 0.0, "isotope": "181Ta", "quadrupole_coupling_size_MHz": 93.0, "highest_NQR_line_MHz": 19.9}, "Ta3": {"Vzz_1e21_V_per_m2": null}, "Mo1": {"Vzz_1e21_V_per_m2": 0.49, "asymmetry": 0.0, "isotope": "95Mo", "quadrupole_coupling_size_MHz": 0.258, "highest_NQR_line_MHz": 0.077}, "Mo2": {"Vzz_1e21_V_per_m2": 1.48, "asymmetry": 0.0, "isotope": "95Mo", "quadrupole_coupling_size_MHz": 0.788, "highest_NQR_line_MHz": 0.236}, "Mn": {"Vzz_1e21_V_per_m2": -3.39, "asymmetry": 0.0, "Vzz_axis": "along c", "isotope": "55Mn", "quadrupole_coupling_size_MHz": 27.0, "highest_NQR_line_MHz": 8.11}}}, "structure": {"cell": {"a": 3.184, "c": 15.96}, "sites": [["Ta", "1a", 0, 0, 0], ["Ta", "2g", 0, 0, 0.2037], ["Ta", "2g", 0, 0, 0.4061], ["Mo", "2h", 0.5, 0.5, 0.1016], ["Mo", "2h", 0.5, 0.5, 0.3047], ["Mn", "1d", 0.5, 0.5, 0.5]], "relaxed_in": "r²SCAN", "starting_structure": "a calculated one from the Alexandria database"}, "ground_state": {"method": "r²SCAN", "program": "dft", "energy_above_hull_meV_per_atom": 27, "magnetic_order": "none"}, "notes_on_the_results": {"notes": ["In 10²¹ V/m², Vzz comes out as +0.16 (asymmetry 0.00) at Ta3. That isn't given as a value, since it changes much with the k-points.", "By Löwdin's projections, Mn's d orbitals hold 5.94 electrons, and dxy + dx²−y² − (dxz + dyz)/2 − dz² is −0.08, with z along the axis of Vzz. These counts move charge from anions to cations, so they compare only between sites with like neighbours, and to about 0.03 electron. A positive imbalance makes Vzz more positive, but uneven p orbitals, which aren't counted, often outweigh it.", "At Ta1, Ta2, Mo1 and Mo2, a coarser mesh of k-points may change the gradient by up to a quarter, or by 0.04 × 10²¹ V/m² where it is small."]}, "run_times": {"this_property": ["r²SCAN single point with electric field gradients (10 atoms, 2,592 k-points): 19 s on 16 vCPUs (AMD EPYC).", "r²SCAN single point with electric field gradients (10 atoms, 1,176 k-points): 26 s on 4 vCPUs (AMD EPYC).", "r²SCAN single point (10 atoms, 512 k-points): 21 s on 4 vCPUs (AMD EPYC).", "Together these used 8.2 vCPU-minutes."]}}